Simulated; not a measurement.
{"formula": "Ta6Ru5Rh", "space_group": "C2/m", "property": "electric field gradients and quadrupole couplings", "method": {"name": "r²SCAN", "program": "dft", "known_error": "In our tests on 74 crystals, 83 quadrupole couplings of various elements lay typically 10% from the measured ones, and within 25% four times in five, though small ones can be far off."}, "notes": ["The gradients are for atoms at rest. Vzz is the tensor's principal value of largest size. A coupling is the size of eQVzz/h, for the isotope's tabulated quadrupole moment Q (Stone, IAEA, INDC(NDS)-0833, 2021). A site's number counts its element's sites in the structure's order.", "Spin–orbit coupling is left out, which can move the gradients at and beside Ta. In our tests it moved some heavy elements' by next to nothing, and Bi's in Bi₂Se₃ by over half."], "caution": "Some of these results are doubtful; see the notes after them.", "values": {"sites": {"Ta1": {"Vzz_1e21_V_per_m2": -8.55, "asymmetry": 0.69, "isotope": "181Ta", "quadrupole_coupling_size_MHz": 656, "highest_NQR_line_MHz": 134}, "Ta2": {"Vzz_1e21_V_per_m2": -3.56, "asymmetry": 0.65, "isotope": "181Ta", "quadrupole_coupling_size_MHz": 273, "highest_NQR_line_MHz": 55.9}, "Ta3": {"Vzz_1e21_V_per_m2": 8.26, "asymmetry": 0.23, "isotope": "181Ta", "quadrupole_coupling_size_MHz": 633, "highest_NQR_line_MHz": 135}, "Ru1": {"Vzz_1e21_V_per_m2": 9.03, "asymmetry": 0.12, "Vzz_axis": "at 28° to its shortest bond (to Ta)", "isotope": "101Ru", "quadrupole_coupling_size_MHz": 100, "highest_NQR_line_MHz": 30.1}, "Ru2": {"Vzz_1e21_V_per_m2": -5.53, "asymmetry": 0.07, "Vzz_axis": "at 56° to its shortest bond (to Ta)", "isotope": "101Ru", "quadrupole_coupling_size_MHz": 61.5, "highest_NQR_line_MHz": 18.4}, "Ru3": {"Vzz_1e21_V_per_m2": -5.81, "asymmetry": 0.01, "Vzz_axis": "at 55° to its shortest bond (to Ta)", "isotope": "101Ru", "quadrupole_coupling_size_MHz": 64.6, "highest_NQR_line_MHz": 19.4}, "Rh": {"Vzz_1e21_V_per_m2": 8.07, "asymmetry": 0.19}}}, "structure": {"cell": {"a": 14.348, "b": 4.31, "c": 6.999, "beta": 119.21}, "sites": [["Ta", "4i", 0.159, 0, 0.912], ["Ta", "4i", 0.1805, 0, 0.4307], ["Ta", "4i", 0.4758, 0, 0.7314], ["Ru", "2a", 0, 0, 0], ["Ru", "4i", 0.3328, 0, 0.8647], ["Ru", "4i", 0.3367, 0, 0.3038], ["Rh", "2c", 0, 0, 0.5]], "relaxed_in": "r²SCAN", "starting_structure": "a calculated one from the Alexandria database"}, "ground_state": {"method": "r²SCAN", "program": "dft", "energy_above_hull_meV_per_atom": 16, "magnetic_order": "none"}, "notes_on_the_results": {"notes": ["By Löwdin's projections, Ru1's d orbitals hold 7.36 electrons, and dxy + dx²−y² − (dxz + dyz)/2 − dz² is +0.01, with z along the axis of Vzz; Ru2's d orbitals hold 7.32 electrons, and dxy + dx²−y² − (dxz + dyz)/2 − dz² is −0.06, with z along the axis of Vzz; Ru3's d orbitals hold 7.33 electrons, and dxy + dx²−y² − (dxz + dyz)/2 − dz² is −0.05, with z along the axis of Vzz. These counts move charge from anions to cations, so they compare only between sites with like neighbours, and to about 0.03 electron. A positive imbalance makes Vzz more positive, but uneven p orbitals, which aren't counted, often outweigh it.", "At Ta1, Ta2, Ta3 and Rh, a coarser mesh of k-points may change the gradient by up to a quarter, or by 0.04 × 10²¹ V/m² where it is small."]}, "run_times": {"this_property": ["r²SCAN single point with electric field gradients, 2 runs (12 atoms): 16 s (480 k-points) and 25 s (1,125 k-points) on 16 vCPUs (AMD EPYC).", "r²SCAN single point (12 atoms, 480 k-points): 21 s on 16 vCPUs (AMD EPYC).", "Together these used 17 vCPU-minutes."]}}